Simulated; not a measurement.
{"material": "amorphous SiO₂/largely crystalline HfO₂ with an oxide layer of 75% Sn and 25% Sc", "family": "dipole layers between amorphous silica and largely crystalline hafnia", "design": {"dopant": "Sc", "codopant": "Sn", "share": 75}, "added_cations_1e14_per_cm2": {"Sc": 1.81, "Sn": 5.44}, "method": "Learned potentials made this structure. NEP89 quenched the two films, and PET-MAD relaxed them, and then, with every mass set to 25 u, melted the middle of the stack at 5000 K, held it at 3200 K for 4.5 ps, cooled it to 1400 K in 9 ps and then to 100 K, and relaxed it. r²SCAN at 500 eV (PAW, Γ point, dipole correction) then relaxed it for up to 12 steps, towards 0.12 eV/Å. Atoms tagged 0 stayed where the potentials put them, and those tagged 2 moved as one body. The undoped stacks' and crystalline oxides' values were calculated beforehand in the DFT code, with the same PAW files. A threshold shift is the vacuum step of a blank, which is the same stack with a layer of HfO₂, less this stack's.", "check_against_measurements": "This method missed its check: for six elements, differences between mean shifts were 0.32 V off, where 0.25 was allowed and predicting no change gives 0.44. That supports a large change's direction, and not its size. The other quantities are unchecked. Measured with Sc alone, in other stacks: −0.05 V for a whole film of its oxide, with fixed charge taken out (Adachi et al., ECS Transactions 11(4), 157, 2007). No measured shift was compared for Sn.", "limits": "There is no silicon channel, gate metal or fixed charge, and the layer was put at the interface by hand. The potentials have no explicit long-range electrostatics. PET-MAD's energies favour large dipoles more than r²SCAN's do, so it probably exaggerates differences between layers. The slab's free faces can set its gap. The melt's height is fixed by an assumed volume for each oxide, which the added thickness mostly repeats.", "note": "This is one small glass. Its step scatters from glass to glass by 0.6 to 1.2 V, depending on the layer, so only the mean of many is a prediction. A state's shares are as the DFT code divides it among the atoms, and another division would give other shares.", "zero_of_the_shifts": "The blank only adds HfO₂ to HfO₂, which should shift nothing, yet its vacuum step lies 0.26 ± 0.05 V from that of the stack with no layer, for an unknown cause. So the zero of these shifts is unsure by about that much, and those from the blank were mostly more negative than the measured ones. This layer's mean shift is negative from the blank and positive from the stack with no layer, so the calculation doesn't show which way it moves a threshold.", "threshold_shift_of_all_cells_V": {"mean": -0.063, "standard_error": 0.071, "cells": 120, "mean_from_the_stack_with_no_layer": 0.221}, "r2SCAN": {"vacuum_step_hafnia_less_silica_eV": -0.621, "slab_gap_eV": 2.656, "highest_filled_state_shares": {"O": 0.96, "Si": 0.0, "Hf": 0.04, "Sn": 0.0, "Sc": 0.0}, "lowest_empty_state_shares": {"O": 0.55, "Si": 0.02, "Hf": 0.05, "Sn": 0.31, "Sc": 0.08}, "threshold_shift_V": -0.386, "largest_force_left_eV_per_angstrom": 0.117, "dopants": {"Sc": {"effective_coordination_number": 4.26, "oxygen_bond_angstrom": 2.031, "share_of_its_oxygens_on_Si": 0.44, "share_of_its_oxygens_on_Hf": 0.56}, "Sn": {"effective_coordination_number": 4.92, "oxygen_bond_angstrom": 2.032, "share_of_its_oxygens_on_Si": 0.23, "share_of_its_oxygens_on_Hf": 0.62}}, "Si_O_Si_bridges": 44, "oxygens_on_one_Si": 8, "O_O_bonds": 0}, "structure_from_the_learned_potentials": {"cell_angstrom": [10.5, 10.5, 29.0], "elements": "O Si O Si O O O O O O Si O Si O O O O Si O Si O O O Si O O Si O O O O Si Si Si O O Si O Si O O O O O O O Si Si Si O Si O Si Si O Si O O O O Si O Si Si O O O O O O Si O O Hf O O Hf Hf Hf Hf O Hf O O Hf O Hf Hf Hf Hf O Hf O O O Hf O O Hf Hf O O O O O O O O O O O Hf Hf O O O O O Hf O Hf Hf O Hf Hf O O O Hf O O O O O O O Hf O O O O O O O Sn O Sc O Sn Sn O O O O Sn Sn O O Sc O O O O Sn O O O", "tags": "01110011101001001010010001100110000011100011000111010000011110111111101121121222211212222111122112211222212212121121222121121112222112111112121111111111111111111111111", "positions_angstrom": [[3.092, 1.121, 7.547], [0.636, 9.402, 10.562], [5.217, 5.855, 9.899], [6.201, 9.315, 10.763], [2.183, 6.984, 5.756], [3.866, 6.94, 7.797], [4.21, 2.483, 10.737], [0.03, 7.947, 10.142], [2.238, 1.24, 12.009], [9.058, 6.115, 8.465], [2.282, 10.376, 12.884], [5.565, 9.463, 7.389], [1.804, 0.98, 8.513], [0.32, 5.351, 10.218], [3.583, 2.873, 5.733], [0.832, 9.074, 6.394], [9.311, 2.572, 10.56], [8.568, 6.41, 6.955], [1.595, 10.12, 9.468], [7.041, 9.083, 7.95], [3.903, 4.361, 8.03], [9.192, 9.192, 13.462], [1.005, 6.893, 8.068], [4.42, 4.039, 6.516], [9.868, 6.897, 6.065], [5.281, 8.101, 11.225], [5.537, 1.618, 11.052], [9.535, 0.22, 5.386], [8.294, 2.97, 8.016], [1.86, 2.198, 9.563], [3.771, 9.822, 13.109], [8.001, 0.454, 5.919], [0.483, 0.132, 6.121], [3.167, 1.306, 5.942], [6.786, 10.088, 5.181], [8.024, 4.979, 6.332], [1.699, 5.326, 11.083], [6.586, 5.931, 12.116], [7.95, 5.195, 11.706], [7.524, 7.674, 7.197], [7.779, 2.079, 5.74], [0.487, 0.898, 7.568], [7.101, 8.846, 9.511], [8.147, 3.838, 12.574], [7.997, 10.326, 7.448], [5.934, 3.531, 6.723], [3.774, 6.914, 6.152], [8.049, 3.115, 9.663], [2.614, 2.426, 10.983], [1.427, 9.223, 12.006], [7.532, 3.424, 6.664], [4.063, 6.11, 12.387], [3.947, 5.738, 8.903], [5.308, 9.598, 5.792], [4.627, 8.132, 5.44], [0.841, 7.464, 6.544], [4.285, 0.281, 5.374], [6.756, 2.252, 10.179], [0.055, 2.973, 13.024], [8.661, 1.245, 12.787], [9.228, 2.666, 12.207], [4.343, 5.45, 5.688], [10.428, 6.574, 9.232], [5.272, 6.497, 11.404], [7.835, 4.654, 10.165], [1.398, 6.198, 12.495], [2.166, 3.868, 11.545], [2.732, 5.914, 9.977], [9.792, 10.212, 11.0], [1.712, 0.873, 5.31], [8.773, 10.241, 12.258], [1.143, 3.052, 18.709], [3.701, 3.042, 21.812], [6.465, 8.964, 18.408], [0.423, 5.016, 15.727], [8.902, 8.288, 23.767], [1.098, 7.962, 18.213], [10.198, 3.037, 23.395], [2.287, 8.29, 22.294], [4.95, 3.038, 23.396], [6.422, 10.038, 22.004], [6.541, 4.085, 18.691], [8.637, 3.709, 15.656], [8.951, 6.537, 21.809], [9.029, 10.14, 19.73], [8.901, 1.29, 23.766], [10.198, 6.537, 23.394], [10.2, 10.036, 23.396], [7.535, 1.288, 22.291], [4.616, 1.716, 17.289], [2.326, 8.271, 19.99], [3.134, 3.027, 19.64], [7.813, 5.605, 17.887], [8.95, 10.036, 21.809], [3.652, 8.29, 23.77], [9.046, 5.587, 16.292], [10.18, 8.338, 19.585], [3.652, 4.794, 23.771], [2.286, 4.791, 22.295], [3.707, 6.533, 19.592], [3.566, 3.47, 17.617], [0.842, 4.788, 23.817], [3.652, 1.291, 23.769], [8.902, 4.789, 23.767], [1.173, 6.54, 22.006], [10.088, 6.692, 17.694], [8.952, 3.038, 21.808], [6.095, 8.287, 23.815], [0.826, 9.668, 17.068], [6.424, 3.037, 22.006], [4.882, 8.294, 19.552], [4.95, 10.037, 23.396], [0.907, 1.356, 17.502], [7.658, 8.372, 19.943], [6.094, 1.287, 23.817], [8.448, 2.96, 18.271], [1.173, 3.038, 22.008], [1.173, 10.04, 22.007], [7.536, 4.788, 22.291], [8.065, 1.325, 20.308], [2.285, 1.289, 22.295], [8.994, 6.383, 19.52], [2.316, 6.223, 18.012], [7.535, 8.288, 22.292], [3.524, 9.912, 19.404], [2.684, 4.854, 20.251], [5.219, 0.088, 18.409], [3.701, 10.039, 21.811], [4.949, 6.537, 23.395], [6.422, 6.537, 22.004], [3.702, 6.54, 21.811], [2.01, 7.886, 14.826], [7.018, 8.09, 16.769], [0.844, 8.288, 23.819], [7.601, 4.76, 20.227], [2.65, 1.159, 20.249], [9.667, 2.95, 19.814], [7.206, 0.311, 15.278], [10.16, 4.896, 19.863], [0.844, 1.287, 23.819], [1.58, 2.696, 16.085], [6.094, 4.786, 23.817], [5.174, 5.505, 18.884], [5.118, 2.632, 19.245], [7.741, 8.763, 15.051], [6.287, 2.705, 16.842], [10.164, 7.329, 13.207], [3.306, 5.093, 15.224], [2.553, 9.61, 15.841], [5.434, 0.063, 13.983], [1.629, 0.12, 14.358], [5.3, 0.111, 10.45], [9.868, 1.377, 16.146], [6.054, 8.687, 14.07], [8.008, 1.704, 16.672], [2.906, 6.414, 13.896], [10.419, 0.982, 19.253], [7.948, 10.418, 18.005], [10.442, 3.044, 14.968], [3.123, 8.743, 17.58], [5.733, 1.521, 12.67], [2.822, 0.789, 17.82], [8.924, 7.073, 14.894], [2.13, 4.58, 16.764], [4.282, 0.416, 15.636], [9.082, 6.298, 12.075], [7.288, 9.746, 11.872]]}, "structure_after_r2SCAN": {"cell_angstrom": [10.5, 10.5, 29.0], "elements": "O Si O Si O O O O O O Si O Si O O O O Si O Si O O O Si O O Si O O O O Si Si Si O O Si O Si O O O O O O O Si Si Si O Si O Si Si O Si O O O O Si O Si Si O O O O O O Si O O Hf O O Hf Hf Hf Hf O Hf O O Hf O Hf Hf Hf Hf O Hf O O O Hf O O Hf Hf O O O O O O O O O O O Hf Hf O O O O O Hf O Hf Hf O Hf Hf O O O Hf O O O O O O O Hf O O O O O O O Sn O Sc O Sn Sn O O O O Sn Sn O O Sc O O O O Sn O O O", "tags": "01110011101001001010010001100110000011100011000111010000011110111111101121121222211212222111122112211222212212121121222121121112222112111112121111111111111111111111111", "positions_angstrom": [[3.092, 1.121, 7.547], [0.679, 9.364, 10.508], [5.227, 5.823, 9.88], [6.266, 9.287, 10.719], [2.183, 6.984, 5.756], [3.866, 6.94, 7.797], [4.224, 2.39, 10.642], [0.087, 7.874, 10.178], [2.283, 1.18, 11.983], [9.058, 6.115, 8.465], [2.411, 10.272, 12.788], [5.565, 9.463, 7.389], [1.804, 0.98, 8.513], [0.357, 5.252, 10.142], [3.583, 2.873, 5.733], [0.832, 9.074, 6.394], [9.316, 2.522, 10.468], [8.568, 6.41, 6.955], [1.635, 10.08, 9.416], [7.041, 9.083, 7.95], [3.903, 4.361, 8.03], [9.271, 9.116, 13.313], [1.005, 6.893, 8.068], [4.42, 4.039, 6.516], [9.868, 6.897, 6.065], [5.399, 8.049, 11.176], [5.554, 1.551, 10.975], [9.535, 0.22, 5.386], [8.294, 2.97, 8.016], [1.826, 2.178, 9.574], [3.908, 9.724, 12.851], [8.001, 0.454, 5.919], [0.483, 0.132, 6.121], [3.167, 1.306, 5.942], [6.786, 10.088, 5.181], [8.024, 4.979, 6.332], [1.728, 5.254, 11.02], [6.595, 5.831, 12.118], [7.968, 5.162, 11.63], [7.524, 7.674, 7.197], [7.779, 2.079, 5.74], [0.487, 0.898, 7.568], [7.204, 8.839, 9.499], [8.243, 3.821, 12.499], [7.997, 10.326, 7.448], [5.934, 3.531, 6.723], [3.774, 6.914, 6.152], [8.037, 3.078, 9.628], [2.647, 2.37, 10.96], [1.464, 9.171, 11.941], [7.532, 3.424, 6.664], [4.074, 6.111, 12.328], [3.947, 5.738, 8.903], [5.308, 9.598, 5.792], [4.627, 8.132, 5.44], [0.841, 7.464, 6.544], [4.285, 0.281, 5.374], [6.76, 2.197, 10.111], [0.194, 2.997, 12.789], [8.825, 1.234, 12.756], [9.315, 2.658, 12.097], [4.343, 5.45, 5.688], [10.441, 6.526, 9.228], [5.315, 6.454, 11.39], [7.799, 4.61, 10.106], [1.421, 6.079, 12.437], [2.298, 3.841, 11.495], [2.727, 5.93, 9.948], [9.825, 10.183, 10.897], [1.712, 0.873, 5.31], [8.853, 10.235, 12.19], [1.362, 2.792, 18.365], [3.898, 2.717, 21.509], [6.655, 8.662, 18.163], [0.601, 4.722, 15.507], [9.099, 7.964, 23.464], [1.282, 7.638, 17.948], [10.396, 2.712, 23.092], [2.484, 7.965, 21.991], [5.148, 2.713, 23.094], [6.619, 9.713, 21.702], [6.732, 3.8, 18.372], [8.831, 3.425, 15.396], [9.148, 6.212, 21.506], [9.254, 9.832, 19.429], [9.098, 0.966, 23.464], [10.396, 6.212, 23.092], [10.397, 9.712, 23.093], [7.733, 0.963, 21.988], [4.842, 1.41, 17.049], [2.521, 7.945, 19.724], [3.375, 2.722, 19.38], [8.006, 5.296, 17.576], [9.148, 9.712, 21.506], [3.85, 7.966, 23.467], [9.224, 5.337, 15.985], [10.38, 8.008, 19.328], [3.849, 4.469, 23.468], [2.483, 4.466, 21.992], [3.907, 6.226, 19.305], [3.781, 3.124, 17.352], [1.04, 4.463, 23.514], [3.849, 0.966, 23.466], [9.099, 4.464, 23.465], [1.371, 6.215, 21.703], [10.251, 6.407, 17.401], [9.149, 2.713, 21.506], [6.292, 7.962, 23.512], [0.994, 9.358, 16.878], [6.621, 2.712, 21.703], [5.092, 7.98, 19.313], [5.147, 9.712, 23.093], [1.096, 1.024, 17.214], [7.867, 8.058, 19.659], [6.292, 0.962, 23.515], [8.64, 2.656, 17.98], [1.37, 2.713, 21.705], [1.37, 9.715, 21.704], [7.734, 4.463, 21.988], [8.266, 0.998, 20.0], [2.483, 0.964, 21.992], [9.179, 6.068, 19.228], [2.481, 5.899, 17.764], [7.733, 7.963, 21.989], [3.725, 9.577, 19.151], [2.896, 4.539, 19.955], [5.411, -0.22, 18.178], [3.898, 9.714, 21.508], [5.147, 6.212, 23.092], [6.619, 6.212, 21.701], [3.899, 6.216, 21.508], [2.155, 7.71, 14.698], [7.156, 7.761, 16.523], [1.041, 7.963, 23.516], [7.786, 4.436, 19.92], [2.853, 0.849, 19.92], [9.848, 2.644, 19.526], [7.378, 0.062, 15.018], [10.348, 4.587, 19.553], [1.041, 0.962, 23.516], [1.773, 2.378, 15.816], [6.292, 4.462, 23.514], [5.362, 5.212, 18.555], [5.347, 2.326, 18.977], [7.842, 8.519, 14.844], [6.475, 2.42, 16.546], [10.264, 7.293, 12.955], [3.423, 4.764, 15.082], [2.787, 9.38, 15.706], [5.602, -0.148, 13.74], [1.828, -0.064, 14.29], [5.337, 0.046, 10.357], [10.056, 1.073, 15.877], [6.146, 8.452, 13.888], [8.204, 1.438, 16.374], [2.931, 6.139, 13.867], [10.634, 0.715, 18.986], [8.155, 10.097, 17.71], [10.639, 2.765, 14.733], [3.335, 8.387, 17.367], [5.769, 1.456, 12.584], [3.012, 0.415, 17.456], [9.102, 6.891, 14.636], [2.245, 4.203, 16.629], [4.517, 0.121, 15.41], [9.087, 6.301, 11.857], [7.318, 9.82, 11.841]]}, "run_times": ["melt and quench of 2 cells with the learned potential PET-MAD, 64 runs (167 atoms): 2,119 to 5,516 s each on 4 vCPUs (AMD EPYC, Intel Xeon).", "r²SCAN relaxation, 127 runs (167 atoms): 116 to 1,240 s each on 16 vCPUs (AMD EPYC, Intel Xeon).", "HSE06 single point, 4 runs (167 atoms): 439 to 842 s each on 16 vCPUs (AMD EPYC, Intel Xeon)."]}